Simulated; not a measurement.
{"formula": "NaC3O3", "space_group": "Fddd", "property": "elastic stiffness", "method": {"name": "r²SCAN, from the stresses under strains of about 1% with the atoms relaxed, at 0 K", "program": "dft", "known_error": "In our tests of r²SCAN on semiconductors and insulators without moments, the bulk modulus was typically 6% from the measured one (167 crystals), and the shear modulus 4%, mostly too high (57)."}, "notes": ["The constants are the independent ones, in Voigt's notation, with x along a and y in the plane of a and b.", "The first three moduli are a polycrystal's, as Hill's means of Reuss's and Voigt's bounds, and they give the sound speeds and the Debye temperature. The hydrostatic bulk modulus is a single crystal's, in the limit of zero pressure. The minimum conductivity is Cahill's estimate of what vibrations alone would carry in the same solid fully disordered, at high temperature, and isn't the crystal's.", "An elastically stable crystal can still have unstable vibrations."], "caution": "Some of these results are doubtful; see the notes after them.", "values": {"bulk_modulus_GPa": 29.1, "shear_modulus_GPa": 10.4, "young_modulus_GPa": 28.0, "poisson_ratio": 0.34, "elastically_stable": true, "elastic_constants_GPa": {"C11": 80.3, "C12": 11.2, "C13": 16.0, "C22": 41.5, "C23": 12.4, "C33": 72.5, "C44": 1.7, "C55": 15.1, "C66": 7.1}, "density_g_per_cm3": 2.23, "hydrostatic_bulk_modulus_GPa": 27.7, "bulk_modulus_bounds_GPa": [27.7, 30.4], "shear_modulus_bounds_GPa": [5.8, 15.1], "universal_anisotropy_index": 8.1, "bulk_over_shear_modulus": 2.78, "young_moduli_along_x_y_z_GPa": [74.9, 38.4, 66.7], "linear_compressibilities_along_x_y_z_per_TPa": [8.02, 19.3, 8.72], "longitudinal_sound_speed_km_per_s": 4.39, "transverse_sound_speed_km_per_s": 2.17, "mean_sound_speed_km_per_s": 2.43, "debye_temperature_K": 322, "minimum_lattice_thermal_conductivity_W_per_m_K": 0.96}, "structure": {"origin_choice": 2, "cell": {"a": 7.901, "b": 11.34, "c": 14.253}, "sites": [["Na", "16f", 0.125, 0.2713, 0.125], ["C", "16g", 0.125, 0.125, 0.5216], ["C", "32h", 0.0354, 0.368, 0.9264], ["O", "16g", 0.125, 0.125, 0.4343], ["O", "32h", 0.0781, 0.3568, 0.2814]], "relaxed_in": "r²SCAN", "starting_structure": "a measured one from the Crystallography Open Database"}, "ground_state": {"method": "r²SCAN", "program": "dft", "energy_above_hull_meV_per_atom": 268, "magnetic_order": "none"}, "notes_on_the_results": {"notes": ["The crystal is so anisotropic that its polycrystal's shear modulus, and what follows from that, is only a rough guide.", "The remaining notes are on the crystal's structure and ground state.", "At its size, the gap in r²SCAN is typically 20 to 40% too narrow, by our tests, and can be under half the real one."]}, "run_times": {"this_property": ["r²SCAN relaxation in a fixed cell for the elastic constants, 7 runs (28 atoms, 75 k-points): from 4 s (2 steps) to 52 s (7 steps) on 16 vCPUs (AMD EPYC), summing to 1.8 min."]}}